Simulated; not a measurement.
{"formula": "K2Rh2USe6", "space_group": "C2/m", "property": "electric field gradients and quadrupole couplings", "method": {"name": "r²SCAN+rVV10", "program": "dft", "known_error": "In our tests on 74 crystals, none a known magnet or with a U, 83 quadrupole couplings lay typically 10% from the measured ones, but small ones can be far off, and in four salts with nearly degenerate d orbitals Fe's Mössbauer splittings were mostly 1.6 to 3 times too large."}, "notes": ["The gradients are for atoms at rest. Vzz is the tensor's principal value of largest size. A coupling is the size of eQVzz/h, for the isotope's tabulated quadrupole moment Q (Stone, IAEA, INDC(NDS)-0833, 2021). A site's number counts its element's sites in the structure's order.", "Spin–orbit coupling is left out, which can move the gradients at and beside U. In our tests it moved some heavy elements' by next to nothing, and Bi's in Bi₂Se₃ by over half.", "The gradients are those of the magnetic state, whose order, uneven filling of the orbitals or slight distortion can give a site a gradient or an asymmetry that the structure's symmetry forbids. Where it makes a site's atoms differ, the largest is given. An NQR line leaves out the hyperfine field of that order, which would split it.", "The remaining notes are on the crystal's structure and ground state.", "A partly filled 5f shell has several states in r²SCAN, and a calculation can end in one that is up to 0.1 eV per atom above the lowest, with another gap and another ranking of the magnetic orders.", "The ground state's moments on uranium are the spins alone, without the orbital moments that spin–orbit coupling brings. The real moments on uranium, and their order, may be quite different, or they may vanish.", "r²SCAN puts the filled 5f levels of uranium too high and the empty ones too low, so the real gap may be much wider than r²SCAN's.", "The ground state's band edges weren't searched for again with spin–orbit coupling, so its gap with that may be too wide. The ground state's two gaps alone don't show whether spin–orbit coupling has inverted the bands.", "With spin–orbit coupling a gap in r²SCAN+rVV10 is usually too narrow, unless the bands are inverted, so it needn't be nearer the real one than the gap without.", "r²SCAN+rVV10 can choose the wrong magnetic order, or give one to a crystal that really has none."], "values": {"sites": {"K": {"Vzz_1e21_V_per_m2": -2.85, "asymmetry": 0.23, "Vzz_axis": "at 38° to its shortest bond (to Se)", "isotope": "39K", "quadrupole_coupling_size_MHz": 4.15, "highest_NQR_line_MHz": 2.1}, "Rh": {"Vzz_1e21_V_per_m2": 0.86, "asymmetry": 0.72}, "U": {"Vzz_1e21_V_per_m2": null}, "Se1": {"Vzz_1e21_V_per_m2": -21.5, "asymmetry": 0.31}, "Se2": {"Vzz_1e21_V_per_m2": -24.6, "asymmetry": 0.3}}}, "structure": {"cell": {"a": 6.34, "b": 11.391, "c": 8.094, "beta": 104.08}, "sites": [["K", "4g", 0, 0.1551, 0], ["Rh", "4h", 0, 0.3347, 0.5], ["U", "2c", 0, 0, 0.5], ["Se", "4i", 0.3141, 0, 0.3077], ["Se", "8j", 0.2387, 0.1846, 0.6884]], "relaxed_in": "r²SCAN+rVV10", "starting_structure": "a calculated one from the Alexandria database"}, "ground_state": {"method": "r²SCAN+rVV10", "program": "dft", "energy_above_hull_meV_per_atom": 42, "magnetic_order": "antiferromagnetic"}, "notes_on_the_results": {"notes": ["In 10²¹ V/m², Vzz comes out as +5.07 (asymmetry 0.80) at U. That isn't given as a value, since the f shell may be partly filled, and this calculation can't be relied on for which of its orbitals are filled."]}, "run_times": {"this_property": ["r²SCAN+rVV10 single point with electric field gradients (22 atoms, 90 k-points, spin-polarised): 13 min on 16 vCPUs (Intel Xeon)."]}}